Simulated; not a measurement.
{"material": "amorphous BeHfO₃ on InGaAs₂", "family": "amorphous insulators on silicon, germanium and other cubic channels", "design": {"channel": "InGaAs2", "host": "Hf", "guest": "Be", "share": 0.5, "nitrogen": 0}, "what": "band alignment of amorphous BeHfO₃ and InGaAs₂(001), as the mean of 10 stacks", "method": "A stack is periodic, with two abrupt interfaces on InGaAs₂(001), and has no native oxide, interlayer, hydrogen or fixed charge. Both of the channel's faces end in Ga and In. The insulator has just enough extra anions to take the electrons of the faces' cut bonds. The channel is an unstrained, ordered cell of eight atoms, and not a random alloy. The insulator was melted and quenched between the faces by the learned potential PET-MAD, with every mass set to 25 u, under restraints that keep the channel whole, its back bonds free of anions, the anions apart and the film unpolarised. Then r²SCAN relaxed it for up to about eight steps at one k-point, with the channel's inner planes held, and lined up the two sides by the potentials at their atoms. The insulator's edges are medians over 6 cells of the glass alone, which PET-MAD quenched and r²SCAN relaxed. They are from PBE0 with 1/ε∞ of exact exchange, in one snapshot of PET-MAD's zero-point and 300 K vibrations. The channel's edges are HSE06's at r²SCAN's lattice, with the valence edge raised as spin–orbit coupling raises r²SCAN's. The code is our DFT code, but for the channel's lattice and spin–orbit shift and the glass's ε∞, which are VASP's. The optical permittivity is from r²SCAN in VASP.", "check_against_measurements": {"summary": "This method failed its check, against internal photoemission from one group on 12 channels and photoemission from seven groups on silicon. Between channels, a change in the insulator's conduction edge over the channel's valence edge was 0.68 eV off (root mean square), where 0.5 was allowed and predicting no change gives 0.70. A change of insulator was 0.69 eV off for electrons, against 0.64, and 0.87 for holes, against 0.92. Without silica, both were about twice as far off as predicting no change. Against internal photoemission, the conduction edges of insulators other than silica lay 0.5 eV too low on silicon, on average, and 0.5 eV too high on germanium. Barriers for holes were 0.7 eV too high on average, and Al₂O₃'s and HfO₂'s on silicon 0.9 to 2.3 eV too high. Nine of the alloy channels weren't compared, SiGe among them. The channel's gap, which the barrier for electrons subtracts, is unchecked, as are the density, the permittivity and the bonds.", "properties": {}}, "caveats": ["The potential feels no long-range field, and it sets where the ions near the interface end up, and so the interface's dipole. Melting eight pairs again in r²SCAN moved their mean barriers by up to 0.7 eV, and the standard errors leave that out.", "A stack has a gap if r²SCAN gives it over 0.3 eV at its one k-point. The others are averaged in, and the mean is unsound if they are the majority.", "By our own rule, a cell is partly crystallised if its cations' strongest Bragg peak is over half a perfect crystal's. Glassy ones have 0.15 to 0.4 of it, and some lie between.", "The hybrid's gaps of these glasses can miss those of real films by about 2 eV either way. Silica's is 9.9 eV against a measured 8.9 (Afanas'ev and Stesmans, 2000)."], "against_photoemission": "This very pair wasn't compared. In the check's HfO₂ on InGaAs₂, the insulator's conduction edge over the channel's valence edge is within 0.1 eV of one group's measured value, and the barrier for holes is 0.55 eV above what follows from that group's gap of the insulator. This design may miss by another amount.", "percent_of_stacks_with_a_gap": 100.0, "channel_gap_ev": 0.52, "values": {"electron_barrier_ev": 3.281, "hole_barrier_ev": 2.743, "insulator_gap_ev": 6.545, "density_g_cm3": 7.036, "optical_permittivity": 3.651}, "standard_errors_of_sampling": {"electron_barrier_ev": 0.066, "hole_barrier_ev": 0.081, "insulator_gap_ev": 0.075, "density_g_cm3": 0.082, "optical_permittivity": 0.046}, "standard_deviation_between_stacks_ev": 0.163, "with_the_glass_edges_from": {"r2scan": {"electron_barrier_ev": 2.705, "hole_barrier_ev": 1.614}, "hse06": {"electron_barrier_ev": 3.08, "hole_barrier_ev": 2.374}, "dielectric_dependent_pbe0_at_rest": {"electron_barrier_ev": 3.547, "hole_barrier_ev": 2.874}}, "partly_crystallised_but_counted_with_the_rest": {"stacks": "0 of 10", "cells_of_the_glass": "0 of 6"}, "definitions": "The barrier for holes is the channel's valence edge less the insulator's, and that for electrons is the insulator's conduction edge less the channel's. By our own rule, the glass's valence edge passes over one filled level for every 20 anions, which in oxides usually puts it 0.2 to 0.7 eV under the highest, and with nitrogen can put it further. Its conduction edge passes over up to as many empty levels that are spread over fewer than ten atoms.", "run_times": ["r²SCAN and HSE06 on the channel's crystal in our DFT code (8 atoms): 279 s on 16 vCPUs (AMD EPYC).", "melt, quench and vibrations of the glass with PET-MAD, 6 runs (115 atoms): 3,082 to 3,896 s each on 4 vCPUs (AMD EPYC).", "r²SCAN relaxation of the glass in our DFT code, 6 runs (115 atoms): 161 to 520 s each on 16 vCPUs (AMD EPYC, Intel Xeon).", "levels of the glass in our DFT code, once with HSE06 and twice with dielectric-dependent PBE0, 6 runs (115 atoms): 367 to 739 s each on 16 vCPUs (AMD EPYC, Intel Xeon).", "melt and quench of the insulator on the channel with PET-MAD, 10 runs (260 atoms): 1,056 to 2,362 s each on 16 vCPUs (AMD EPYC).", "r²SCAN relaxation of the stack in our DFT code, 10 runs (260 atoms): 331 to 962 s each on 16 vCPUs (AMD EPYC, Intel Xeon)."]}